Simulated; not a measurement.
{"material": "P6₃/mmc Ti₃SiC₂(0001) on Cmmm BiTi₈O₇(010)", "family": "joints between two conductors", "design": {"substrate": "BiTi8O7", "film": "Ti3SiC2", "fit": 1}, "method": "One abrupt interface between two stoichiometric slabs in vacuum, at 0 K, with the film strained to the substrate. Indices are on the axes of each space group's standard setting. Each crystal was relaxed beforehand in r²SCAN+rVV10 in VASP. The learned potential PET-MAD ranked its faces and endings, and with D3 chose the arrangement, and but for magnetic metals and some other magnets set the film's thinning and inner displacements and each slab's far face, which DFT holds as they are. r²SCAN+rVV10 in our DFT code (PAW, 480 eV, dipole correction) relaxed up to 6 Å on each side of the interface, and the same atoms of each slab alone, for up to three pairs of endings. The values are those of the pair with the highest work of separation less the cost of its two cuts, which is the potential's less what the bare slabs gain in DFT.", "check_against_measurements": {"summary": "The works were compared with published values for 30 pairs. The 6 pairs of solid elements, whose values rest on estimated surface energies, were 0.27 J/m² off (root mean square), but the 24 of a metal on a carbide, nitride or boride, mostly measured as liquid drops and then raised by 28% (the median by which the solid metals' calculated surface energies exceed their liquids' measured surface tensions), were 1.3 J/m² too high on average, and their differences hardly beat predicting none (1.15 against 1.26 J/m²). The work functions of 41 faces, nearly all of elements, were 0.31 eV off, and 0.11 eV too low on average. Works between other compounds, and the distance, are unchecked. About a fifth of the library was added after this comparison: most of its magnets, ordered alloys and semimetals, every crystal of over 24 atoms, and those with Pr, Nd or a noble gas.", "properties": {"work of separation": {"bar": "missed, with an error in a change of 1.18 J/m², against a bar of 0.45 and 1.44 for predicting no change", "least_change_taken_as_resolved": "1.45 J/m²"}, "contact potential": {"bar": "missed, with an error in a change of 0.41 eV, against a bar of 0.30 and 0.82 for predicting no change", "least_change_taken_as_resolved": "0.45 eV"}}}, "warnings": ["Nothing tests how far the two crystals would react in time, or whether this interface could be grown. Other faces, endings or oxygen contents can give very different values."], "substrate": {"formula": "BiTi8O7", "space_group": "Cmmm", "lattice_lengths_A": [7.797, 16.784, 3.012], "face": "(010)", "cells_in_the_ending": 1, "outer_planes_before_relaxing": "BiTi₂O, O₂ at 2.0 Å, Ti₂O at 2.9 Å", "on_the_relaxed_bare_face": "each element's outermost atom lies at a depth of 0.0 Å for Bi, 0.1 Å for O and 0.4 Å for Ti", "bare_work_function_eV": 3.16}, "film": {"formula": "Ti3SiC2", "space_group": "P6_3/mmc", "lattice_lengths_A": [3.066, 3.066, 17.651], "face": "(0001)", "cells_in_the_ending": 1, "outer_planes_before_relaxing": "Ti, C at 1.1 Å, Ti at 2.4 Å", "on_the_relaxed_bare_face": "each element's outermost atom lies at a depth of 0.0 Å for Ti, 1.1 Å for C and 6.8 Å for Si", "note": "The lattice lengths are the unstrained crystal's, and the bare levels the strained film's.", "bare_work_function_eV": 4.86}, "fit": "6 cells of Ti₃SiC₂(0001) on 2 of BiTi₈O₇(010), with [11-20] along [001], in 47.0 Å² and 136 atoms; the film is strained by −1.8% and −2.1% in the plane and +1.3% along its normal", "values": {"work_of_separation_J_per_m2": 3.31, "shortest_distance_across_A": 2.42, "contact_potential_eV": 1.7}, "standard_errors": {"work_of_separation_J_per_m2": 0.21, "contact_potential_eV": 0.51, "shortest_distance_across_A": 0.24}, "definitions": {"work_of_separation_J_per_m2": "The energy to part the interface into two relaxed slabs, with the film still strained.", "shortest_distance_across_A": "The shortest distance between an atom of the substrate and one of the film.", "contact_potential_eV": "The film's work function less the substrate's, on the bare faces that join.", "standard_errors": "Rough allowances for tied endings, a field in a slab, charge in r²SCAN's bands or a semimetal's gap on the k-mesh. They aren't statistical, and leave out the method's own error."}, "search": ["the learned potential PET-MAD, with D3's dispersion, relaxed 32 placings of 4 pairs of endings, and has a work of separation of 3.60 J/m² for this one", "BiTi₈O₇ ends, before relaxing and in one cell of its face, in BiTi₂O, O₂ at 2.0 Å, Ti₂O at 2.9 Å", "Ti₃SiC₂ ends, before relaxing and in one cell of its face, in Ti, C at 1.1 Å, Ti at 2.4 Å"], "other_endings": ["in the same DFT with BiTi₈O₇ ending in O₂, Ti₂O at 0.9 Å, Ti at 1.4 Å, Ti at 3.0 Å, which ranks 0.38 J/m² behind: contact potential +0.69 eV and work of separation 2.90 J/m², with a bare work function of 4.17 eV for BiTi₈O₇ and Ti–O nearest across (its joined cell's furthest atom, of O, moved 0.23 Å)", "in the same DFT with Ti₃SiC₂ ending in Si, Ti at 2.0 Å, which ranks 0.54 J/m² behind: contact potential +1.93 eV and work of separation 2.68 J/m², with a bare work function of 5.09 eV for Ti₃SiC₂ and Si–Ti nearest across (its joined cell's furthest atom, of Si, moved 0.55 Å)", "another pair of endings ties with the first, in this ranking or in the potential's alone, so its values could have come first"], "bonding": "shortest distance across 2.42 Å (Ti–O, the film's atom first); contacts within 1.17 times their covalent radii and 0.7 Å of both atoms' shortest: Ti–O 4.3 per nm² at 2.42–2.45 Å, Ti–Ti 17.0 per nm² at 2.88–3.00 Å, Ti–Bi 12.8 per nm² at 2.89–3.49 Å", "structure": {"cell_A": [[3.012, 0.0, 0.0], [0.0, 15.595, 0.0], [0.0, 0.0, 46.08]], "symbols": "O O Ti Ti O Ti Ti O Ti Ti O O Bi Ti Ti O O O Ti Ti O Ti Ti O Ti Ti O O Bi Ti Ti O O O Ti Ti O Ti Ti O Ti Ti O O Bi Ti Ti O O O Ti Ti O Ti Ti O Ti Ti O O Bi Ti Ti O Si Ti C Ti C Ti Si Ti C Ti C Ti Si Ti C Ti C Ti Si Ti C Ti C Ti Si Ti C Ti C Ti Si Ti C Ti C Ti Si Ti C Ti C Ti Si Ti C Ti C Ti Si Ti C Ti C Ti Si Ti C Ti C Ti Si Ti C Ti C Ti Si Ti C Ti C Ti", "substrate_atoms": 64, "positions_from_the_learned_potential_A": [[1.51, 5.39, 6.53], [1.51, 2.41, 6.53], [0.0, 6.32, 7.34], [0.0, 1.49, 7.34], [1.51, 7.8, 7.44], [1.51, 3.9, 7.74], [1.51, 0.0, 9.43], [1.51, 3.91, 9.78], [0.0, 5.33, 9.89], [0.0, 2.48, 9.89], [1.51, 6.39, 10.79], [1.51, 1.42, 10.79], [0.0, 3.9, 12.8], [1.51, 1.37, 12.8], [1.51, 6.43, 12.8], [0.0, 7.8, 12.8], [1.51, 1.37, 14.81], [1.51, 6.42, 14.81], [0.0, 2.47, 15.66], [0.0, 5.33, 15.66], [1.51, 3.9, 15.76], [1.51, 7.8, 16.22], [1.52, 3.9, 17.75], [1.5, 7.8, 18.2], [0.03, 1.44, 18.29], [0.02, 6.36, 18.3], [1.56, 2.52, 19.14], [1.54, 5.27, 19.14], [0.1, 0.03, 21.26], [1.65, 5.24, 21.13], [1.68, 2.56, 21.14], [0.17, 3.89, 21.24], [1.51, 13.19, 6.53], [1.51, 10.21, 6.53], [0.0, 14.12, 7.34], [0.0, 9.28, 7.34], [1.51, 0.01, 7.44], [1.51, 11.7, 7.74], [1.51, 7.8, 9.43], [1.51, 11.7, 9.78], [0.0, 13.13, 9.89], [0.0, 10.28, 9.89], [1.51, 14.19, 10.79], [1.51, 9.22, 10.79], [0.0, 11.7, 12.8], [1.51, 9.17, 12.8], [1.51, 14.23, 12.8], [0.0, 15.6, 12.8], [1.51, 9.17, 14.81], [1.51, 14.22, 14.81], [0.0, 10.26, 15.66], [0.0, 13.13, 15.66], [1.51, 11.7, 15.76], [1.51, 15.6, 16.22], [1.48, 11.7, 17.76], [1.51, 0.0, 18.21], [2.98, 9.25, 18.3], [2.99, 14.16, 18.3], [1.45, 10.32, 19.15], [1.47, 13.08, 19.15], [2.97, 7.78, 21.24], [1.33, 13.04, 21.15], [1.29, 10.35, 21.15], [2.8, 11.69, 21.25], [0.65, 0.39, 39.55], [0.66, 14.24, 37.43], [2.16, 15.1, 36.29], [0.65, 0.38, 35.0], [0.66, 14.24, 33.7], [2.16, 15.1, 32.57], [0.66, 0.38, 30.53], [2.16, 15.1, 28.48], [0.66, 14.23, 27.36], [0.64, 0.38, 26.08], [2.15, 15.1, 24.78], [0.65, 14.21, 23.72], [2.15, 13.38, 39.55], [2.16, 11.64, 37.43], [0.65, 12.5, 36.29], [2.16, 13.37, 35.0], [2.16, 11.64, 33.7], [0.66, 12.5, 32.57], [2.16, 13.37, 30.53], [0.65, 12.5, 28.48], [2.17, 11.64, 27.37], [2.18, 13.35, 26.07], [0.74, 12.48, 24.76], [2.33, 11.64, 23.55], [0.65, 10.78, 39.55], [0.66, 9.04, 37.43], [2.16, 9.91, 36.29], [0.65, 10.77, 35.0], [0.66, 9.04, 33.7], [2.16, 9.91, 32.57], [0.66, 10.77, 30.53], [2.16, 9.9, 28.48], [0.66, 9.04, 27.37], [0.69, 10.79, 26.05], [2.19, 9.92, 24.78], [0.67, 9.07, 23.72], [2.15, 8.18, 39.55], [2.16, 6.44, 37.43], [0.65, 7.31, 36.29], [2.16, 8.17, 35.0], [2.16, 6.44, 33.7], [0.66, 7.31, 32.57], [2.16, 8.17, 30.53], [0.65, 7.31, 28.48], [2.15, 6.43, 27.36], [2.17, 8.18, 26.08], [0.65, 7.31, 24.78], [2.15, 6.43, 23.71], [0.65, 5.58, 39.55], [0.66, 3.84, 37.43], [2.16, 4.71, 36.29], [0.65, 5.58, 35.0], [0.66, 3.84, 33.7], [2.16, 4.71, 32.57], [0.66, 5.57, 30.53], [2.16, 4.71, 28.48], [0.64, 3.84, 27.36], [0.63, 5.56, 26.06], [2.09, 4.69, 24.74], [0.51, 3.85, 23.53], [2.15, 2.98, 39.55], [2.16, 1.24, 37.43], [0.65, 2.11, 36.29], [2.16, 2.98, 35.0], [2.16, 1.24, 33.7], [0.66, 2.11, 32.57], [2.16, 2.97, 30.53], [0.65, 2.11, 28.48], [2.15, 1.24, 27.36], [2.12, 2.99, 26.04], [0.61, 2.13, 24.76], [2.12, 1.26, 23.7]], "relaxed_positions_A": [[1.51, 5.39, 6.53], [1.51, 2.41, 6.53], [0.0, 6.32, 7.34], [0.0, 1.49, 7.34], [1.51, 7.8, 7.44], [1.51, 3.9, 7.74], [1.51, 0.0, 9.43], [1.51, 3.91, 9.78], [0.0, 5.33, 9.89], [0.0, 2.48, 9.89], [1.51, 6.39, 10.79], [1.51, 1.42, 10.79], [0.0, 3.9, 12.8], [1.51, 1.37, 12.8], [1.51, 6.43, 12.8], [0.0, 7.8, 12.8], [1.51, 1.37, 14.81], [1.51, 6.42, 14.81], [0.0, 2.47, 15.66], [0.0, 5.33, 15.66], [1.51, 3.9, 15.76], [1.51, 7.8, 16.22], [1.53, 3.9, 17.75], [1.49, 7.8, 18.24], [0.05, 1.44, 18.3], [0.02, 6.35, 18.3], [1.58, 2.51, 19.14], [1.55, 5.28, 19.14], [0.14, 0.04, 21.29], [1.71, 5.21, 21.18], [1.74, 2.59, 21.19], [0.24, 3.89, 21.2], [1.51, 13.19, 6.53], [1.51, 10.21, 6.53], [0.0, 14.12, 7.34], [0.0, 9.28, 7.34], [1.51, 0.01, 7.44], [1.51, 11.7, 7.74], [1.51, 7.8, 9.43], [1.51, 11.7, 9.78], [0.0, 13.13, 9.89], [0.0, 10.28, 9.89], [1.51, 14.19, 10.79], [1.51, 9.22, 10.79], [0.0, 11.7, 12.8], [1.51, 9.17, 12.8], [1.51, 14.23, 12.8], [0.0, 15.6, 12.8], [1.51, 9.17, 14.81], [1.51, 14.22, 14.81], [0.0, 10.26, 15.66], [0.0, 13.13, 15.66], [1.51, 11.7, 15.76], [1.51, 15.6, 16.22], [1.48, 11.7, 17.75], [1.52, -0.0, 18.24], [2.95, 9.24, 18.3], [2.98, 14.15, 18.3], [1.42, 10.31, 19.14], [1.45, 13.08, 19.15], [2.87, 7.82, 21.28], [1.26, 13.01, 21.18], [1.23, 10.38, 21.19], [2.73, 11.69, 21.19], [0.68, 0.37, 39.58], [0.69, 14.22, 37.46], [2.19, 15.09, 36.32], [0.69, 0.36, 35.03], [0.69, 14.22, 33.73], [2.2, 15.09, 32.6], [0.69, 0.36, 30.56], [2.19, 15.08, 28.51], [0.69, 14.22, 27.39], [0.67, 0.37, 26.12], [2.18, 15.09, 24.81], [0.68, 14.2, 23.76], [2.19, 13.36, 39.58], [2.19, 11.62, 37.46], [0.69, 12.49, 36.32], [2.19, 13.35, 35.03], [2.2, 11.62, 33.73], [0.69, 12.49, 32.6], [2.2, 13.35, 30.56], [0.69, 12.49, 28.51], [2.21, 11.62, 27.39], [2.21, 13.34, 26.11], [0.75, 12.47, 24.8], [2.33, 11.63, 23.61], [0.68, 10.76, 39.58], [0.69, 9.02, 37.46], [2.19, 9.89, 36.32], [0.69, 10.76, 35.03], [0.69, 9.02, 33.73], [2.2, 9.89, 32.6], [0.69, 10.75, 30.56], [2.19, 9.89, 28.51], [0.69, 9.03, 27.4], [0.72, 10.77, 26.1], [2.24, 9.9, 24.82], [0.73, 9.06, 23.74], [2.19, 8.17, 39.58], [2.19, 6.42, 37.46], [0.69, 7.29, 36.32], [2.19, 8.16, 35.03], [2.2, 6.42, 33.73], [0.69, 7.29, 32.6], [2.2, 8.15, 30.56], [0.69, 7.29, 28.51], [2.19, 6.42, 27.39], [2.21, 8.16, 26.12], [0.7, 7.3, 24.82], [2.2, 6.41, 23.76], [0.68, 5.57, 39.58], [0.69, 3.83, 37.46], [2.19, 4.69, 36.32], [0.69, 5.56, 35.03], [0.69, 3.82, 33.73], [2.2, 4.69, 32.6], [0.69, 5.56, 30.56], [2.19, 4.69, 28.51], [0.68, 3.82, 27.39], [0.67, 5.54, 26.11], [2.14, 4.68, 24.79], [0.57, 3.83, 23.59], [2.19, 2.97, 39.58], [2.19, 1.23, 37.46], [0.69, 2.09, 36.32], [2.19, 2.96, 35.03], [2.2, 1.22, 33.73], [0.69, 2.09, 32.6], [2.2, 2.96, 30.56], [0.69, 2.09, 28.51], [2.19, 1.23, 27.39], [2.16, 2.97, 26.09], [0.64, 2.11, 24.81], [2.15, 1.25, 23.74]], "largest_force_eV_per_A": 0.071}, "run_times": ["structure search with the learned potential PET-MAD and D3 (136 atoms): 234 s on 16 vCPUs (AMD EPYC).", "r²SCAN+rVV10 relaxation of a slab in our DFT code, 7 runs (64 to 136 atoms): 86 to 528 s each on 16 vCPUs (AMD EPYC, Intel Xeon).", "r²SCAN+rVV10 single point of a slab in our DFT code, 7 runs (64 to 136 atoms): 55 to 363 s each on 16 vCPUs (AMD EPYC, Intel Xeon)."]}